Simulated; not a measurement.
{"formula": "SrSb2F12", "space_group": "P-1", "property": "relaxed structure and formation energy", "method": {"name": "r²SCAN+rVV10", "program": "dft", "known_error": "On layered crystals in our tests, it missed measured formation enthalpies by 0.08 eV per atom and volumes by 1.9% on average; but in 131 F-rich crystals, r²SCAN+rVV10, mostly without a U, made every volume smaller than the measured one, by 6% on average. Its competing phases and elements may have used any of our builds. Put on one zero, their energies agreed within 0.13 meV per atom in nine of ten, but about one magnetic run in fifty ended in another state."}, "notes": ["The values with spin–orbit coupling rest on a further run, with no atom moved. All the others leave it out.", "The hull is built from a list of measured and predicted phases of these elements, in the same method. Most of those were relaxed by a learned potential and then loosely by DFT, which in a few left the potential's cell as it was.", "A label such as F1 counts that element's sites, in the structure's order.", "The formation energy is relative to fcc Sr (ferromagnetic in r²SCAN+rVV10, unlike the real metal; the moments lower that metal by about 8 meV per Sr atom), rhombohedral Sb and F₂ molecules.", "The gap of a halide in r²SCAN+rVV10 is typically 25 to 35% too narrow, by our tests."], "caution": "Some of these results are doubtful; see the notes after them.", "structure": {"cell": {"a": 4.785, "b": 4.815, "c": 8.762, "alpha": 100.92, "beta": 91.37, "gamma": 97.77}, "sites": [["Sr", "1a", 0, 0, 0], ["Sb", "2i", 0.4113, 0.3062, 0.7246], ["F", "2i", 0.1704, 0.9541, 0.717], ["F", "2i", 0.1295, 0.4531, 0.8615], ["F", "2i", 0.2404, 0.4049, 0.555], ["F", "2i", 0.3559, 0.3358, 0.2115], ["F", "2i", 0.3041, 0.8594, 0.3832], ["F", "2i", 0.4425, 0.7946, 0.0872]], "relaxed_in": "r²SCAN+rVV10", "before_relaxation": {"source": "a guess, made by putting other elements into another crystal's structure, and relaxing or resizing it with learned potentials", "space_group": "P-1", "cell": {"a": 5.38, "b": 5.474, "c": 8.632, "alpha": 94.02, "beta": 99.44, "gamma": 108.22}, "sites": [["Sr", "1a", 0, 0, 0], ["Sb", "2i", 0.4643, 0.2727, 0.7369], ["F", "2i", 0.2181, 0.9348, 0.7358], ["F", "2i", 0.2469, 0.3697, 0.8707], ["F", "2i", 0.2688, 0.3455, 0.5582], ["F", "2i", 0.2963, 0.3771, 0.2088], ["F", "2i", 0.3053, 0.8378, 0.3689], ["F", "2i", 0.3411, 0.8006, 0.0715]]}}, "values": {"formation_energy_eV_per_atom": -2.912, "energy_above_hull_meV_per_atom": 0, "cohesive_energy_eV_per_atom": 4.12, "band_gap_eV": 5.73, "gap_is_direct": true, "least_direct_gap_eV": 5.73, "density_g_per_cm3": 4.73, "volume_Å3_per_atom": 13.08, "magnetic_order": "none", "formation_energy_with_spin_orbit_eV_per_atom": -2.906, "band_gap_with_spin_orbit_eV": 5.74, "least_direct_gap_with_spin_orbit_eV": 5.74, "dimensions_of_bonding": 2, "is_polar": false, "nearest_neighbours_Å": {"Sb–F": 1.85, "Sr–F": 2.61}, "neighbours": {"Sr": "12 F at 2.61 to 2.89 Å [SrF₁₂ cuboctahedron]", "Sb": "6 F at 1.85 to 1.95 Å [SbF₆ octahedron, angles 81 to 96°]", "F1 and F4": "1 Sb at 1.90 to 1.91 Å and 1 Sr at 2.61 to 2.63 Å", "F2 and F6": "1 Sb at 1.94 to 1.95 Å and 2 Sr at 2.61 to 2.89 Å", "F3 and F5": "1 Sb at 1.85 to 1.86 Å"}, "shortest_distances_of_other_pairs_Å": {"Sr–Sb": 3.56}, "lowest_mixture_of_other_formulas": [{"formula": "SrSbF7", "space_group": "P-1", "share_of_atoms": 0.6, "formation_energy_eV_per_atom": -3.149, "structure_is_by_analogy": true}, {"formula": "SbF5", "space_group": "I4/m", "share_of_atoms": 0.4, "formation_energy_eV_per_atom": -2.438, "structure_is_by_analogy": true}], "energy_above_that_mixture_meV_per_atom": -47}, "notes_on_the_results": {"notes": ["DFT reaches this structure both by itself and after a learned potential has taken the relaxation's first steps. No distortion of lower symmetry was looked for, except any that an order of spins or orbitals brings, so the crystal may be unstable against one.", "The crystal's relaxation moved far from the starting structure.", "Through its 12 F, Sr shares faces with 2 Sb, edges with 4 Sr, and corners with 6 Sb. Through its 6 F, Sb shares a face with 1 Sr, and corners with 3 Sr.", "The strongest bonds, judged by their lengths, form layers, and the shortest contact between those is F–F at 2.76 Å.", "No moments survive from a start with parallel spins.", "The band gap is direct, at Γ. The valence bands are as high at the zone-boundary point k = (0, 0, 0.5), to within 0.01 eV. Here k is in the reciprocal axes of the conventional cell."]}, "run_times": {"relaxation_and_ground_state": ["The learned potential PET-MAD, first guess at the structure, which DFT may not use (15 atoms): 11 s on 4 vCPUs (AMD EPYC).", "r²SCAN+rVV10 single point, 2 runs (15 atoms, spin-polarised): 7 s (50 k-points) and 9 s (48 k-points) on 16 vCPUs (AMD EPYC).", "r²SCAN+rVV10 single point (15 atoms, 32 k-points): 8 s on 4 vCPUs (AMD EPYC).", "r²SCAN+rVV10 relaxation, 4 runs (15 atoms): from 5 s (32 k-points, 2 steps) to 13 s (216 k-points, 2 steps) on 16 vCPUs (AMD EPYC), summing to 43 s.", "r²SCAN+rVV10 single point with band energies (15 atoms, 48 k-points, bands at 175 k-points): 11 s on 16 vCPUs (AMD EPYC).", "r²SCAN+rVV10 single point with band energies (15 atoms, 48 k-points, bands at 15 k-points): 12 s on 4 vCPUs (AMD EPYC).", "r²SCAN+rVV10+SOC single point with band energies (15 atoms, 32 k-points, bands at 13 k-points): 11 s on 16 vCPUs (AMD EPYC).", "Together these used 24 vCPU-minutes."]}}